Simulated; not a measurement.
{"series": "ZrO2 with 2 Si on cation sites and n uncompensated anion vacancies, in a cell of 32 formula units, stress-free", "what_changes": "the number n", "about": "These values are gathered from the members' own records, and the series may have further members that aren't given here. A pair of members is compared in the methods that have both. The methods disagree on it if two put it in opposite orders, each by more than any stated margin, and it's otherwise too close to tell if one is within that margin. Signs are counted likewise. A percentage is null where the mean size is within the margin. Agreement between methods doesn't show that they're right.", "quantities": [{"quantity": "the monoclinic (P2₁/c) phase's energy over the polar phase's, in meV per formula unit", "methods_and_checks": ["DFT, from structures that the learned potential PET-MAD proposed. Each semilocal functional has its own relaxations, and any other method is a single point on those of r²SCAN+rVV10. The nearest checks against measurements follow, for r²SCAN+rVV10. The tetragonal phase's energy over the monoclinic's at 0 K, against the heats of that change in hot HfO2 and ZrO2: 28% too high on 2 values (mark 30%); the change is 98% off. This missed our marks. Whether the dopants with which one lab found a high remanent polarisation (Y, La, Sr, Ba, Nd, Sm and Er) favour polar over monoclinic HfO2, at 6.25%, more than those with a low one (Al, Ga, In, Mg, Co and Ni): 42 of 42 pairs go the right way. This met our marks. The order within either group wasn't tested. Which way HfO2's phases move with more Y, Sr, Ba, Mg or Ce, against experiment: 5 of 6 go the right way. This met our marks. The wrong one is Mg's."], "members": [{"member": "n = 0 (Zr30Si2O64)", "r²SCAN+rVV10": -27.8, "r²SCAN": -43.4, "PBEsol": -41.5, "LDA": -29.1, "HSE06": -57.2}, {"member": "n = 1 (Zr30Si2O63)", "r²SCAN+rVV10": -25.4, "r²SCAN": -42.2, "PBEsol": -42.4, "LDA": -33.4, "HSE06": -57.3}, {"member": "n = 2 (Zr30Si2O62)", "r²SCAN+rVV10": -17.6, "r²SCAN": -36.1, "PBEsol": -34.1, "LDA": -18.0, "HSE06": -50.8}], "agreement": {"margin": 2.0, "all methods": {"on_each_member's_sign": {"agree": 3, "disagree": 0}, "on_each_pair's_order": {"agree": 2, "disagree": 1}}, "r²SCAN against r²SCAN+rVV10": {"on_each_member's_sign": {"agree": 3, "disagree": 0}, "on_each_pair's_order": {"agree": 2, "disagree": 0, "too_close_to_tell": 1}, "mean_difference": -17.0, "mean_absolute_difference_as_percent_of_the_mean_size": 71.9, "mean_absolute_difference_in_changes_between_members_as_percent_of_their_mean_size": 28.4}, "PBEsol against r²SCAN+rVV10": {"on_each_member's_sign": {"agree": 3, "disagree": 0}, "on_each_pair's_order": {"agree": 2, "disagree": 0, "too_close_to_tell": 1}, "mean_difference": -15.7, "mean_absolute_difference_as_percent_of_the_mean_size": 66.7, "mean_absolute_difference_in_changes_between_members_as_percent_of_their_mean_size": 32.4}, "LDA against r²SCAN+rVV10": {"on_each_member's_sign": {"agree": 3, "disagree": 0}, "on_each_pair's_order": {"agree": 2, "disagree": 1}, "mean_difference": -3.23, "mean_absolute_difference_as_percent_of_the_mean_size": 13.7, "mean_absolute_difference_in_changes_between_members_as_percent_of_their_mean_size": 74.5}, "HSE06 against r²SCAN+rVV10": {"on_each_member's_sign": {"agree": 3, "disagree": 0}, "on_each_pair's_order": {"agree": 2, "disagree": 0, "too_close_to_tell": 1}, "mean_difference": -31.5, "mean_absolute_difference_as_percent_of_the_mean_size": 133.5, "mean_absolute_difference_in_changes_between_members_as_percent_of_their_mean_size": 37.3}}}, {"quantity": "the tetragonal (P4₂/nmc) phase's energy over the polar phase's, in meV per formula unit", "methods_and_checks": ["DFT, from structures that the learned potential PET-MAD proposed. Each semilocal functional has its own relaxations, and any other method is a single point on those of r²SCAN+rVV10. The nearest checks against measurements follow, for r²SCAN+rVV10. The tetragonal phase's energy over the monoclinic's at 0 K, against the heats of that change in hot HfO2 and ZrO2: 28% too high on 2 values (mark 30%); the change is 98% off. This missed our marks. Whether the dopants with which one lab found a high remanent polarisation (Y, La, Sr, Ba, Nd, Sm and Er) favour polar over monoclinic HfO2, at 6.25%, more than those with a low one (Al, Ga, In, Mg, Co and Ni): 42 of 42 pairs go the right way. This met our marks. The order within either group wasn't tested. Which way HfO2's phases move with more Y, Sr, Ba, Mg or Ce, against experiment: 5 of 6 go the right way. This met our marks. The wrong one is Mg's."], "members": [{"member": "n = 0 (Zr30Si2O64)", "r²SCAN+rVV10": -41.4, "r²SCAN": -35.0, "PBEsol": -33.2, "LDA": -49.7, "HSE06": -31.5}, {"member": "n = 1 (Zr30Si2O63)", "r²SCAN+rVV10": -37.6, "r²SCAN": -32.2, "PBEsol": -29.5, "LDA": -46.8, "HSE06": -29.1}, {"member": "n = 2 (Zr30Si2O62)", "r²SCAN+rVV10": -27.0, "r²SCAN": -22.1, "PBEsol": -17.3, "LDA": -34.0, "HSE06": -20.1}], "agreement": {"margin": 2.0, "all methods": {"on_each_member's_sign": {"agree": 3, "disagree": 0}, "on_each_pair's_order": {"agree": 3, "disagree": 0}}, "r²SCAN against r²SCAN+rVV10": {"on_each_member's_sign": {"agree": 3, "disagree": 0}, "on_each_pair's_order": {"agree": 3, "disagree": 0}, "mean_difference": 5.57, "mean_absolute_difference_as_percent_of_the_mean_size": 15.8, "mean_absolute_difference_in_changes_between_members_as_percent_of_their_mean_size": 10.4}, "PBEsol against r²SCAN+rVV10": {"on_each_member's_sign": {"agree": 3, "disagree": 0}, "on_each_pair's_order": {"agree": 3, "disagree": 0}, "mean_difference": 8.67, "mean_absolute_difference_as_percent_of_the_mean_size": 24.5, "mean_absolute_difference_in_changes_between_members_as_percent_of_their_mean_size": 11.1}, "LDA against r²SCAN+rVV10": {"on_each_member's_sign": {"agree": 3, "disagree": 0}, "on_each_pair's_order": {"agree": 3, "disagree": 0}, "mean_difference": -8.17, "mean_absolute_difference_as_percent_of_the_mean_size": 23.1, "mean_absolute_difference_in_changes_between_members_as_percent_of_their_mean_size": 15.3}, "HSE06 against r²SCAN+rVV10": {"on_each_member's_sign": {"agree": 3, "disagree": 0}, "on_each_pair's_order": {"agree": 3, "disagree": 0}, "mean_difference": 8.43, "mean_absolute_difference_as_percent_of_the_mean_size": 23.9, "mean_absolute_difference_in_changes_between_members_as_percent_of_their_mean_size": 20.8}}}, {"quantity": "the polar phase's gap, in eV", "methods_and_checks": ["DFT, from structures that the learned potential PET-MAD proposed. Each semilocal functional has its own relaxations, and any other method is a single point on those of r²SCAN+rVV10. The gap counts a defect's level. The nearest checks against measurements follow. The HSE06 gap, against a film of Hf0.5Zr0.5O2: 6% too high on 1 value (mark 10%). This met our marks."], "members": [{"member": "n = 0 (Zr30Si2O64)", "r²SCAN+rVV10": 4.29, "r²SCAN": 4.33, "PBEsol": 3.78, "LDA": 3.77, "HSE06": 5.43}, {"member": "n = 1 (Zr30Si2O63)", "r²SCAN+rVV10": 1.42, "r²SCAN": 1.45, "PBEsol": 1.04, "LDA": 0.95, "HSE06": 2.09}, {"member": "n = 2 (Zr30Si2O62)", "r²SCAN+rVV10": 1.39, "r²SCAN": 1.42, "PBEsol": 1.06, "LDA": 0.99, "HSE06": 2.03}], "agreement": {"margin": 0.03, "all methods": {"on_each_member's_sign": {"agree": 3, "disagree": 0}, "on_each_pair's_order": {"agree": 2, "disagree": 1}}, "r²SCAN against r²SCAN+rVV10": {"on_each_member's_sign": {"agree": 3, "disagree": 0}, "on_each_pair's_order": {"agree": 2, "disagree": 0, "too_close_to_tell": 1}, "mean_difference": 0.0333, "mean_absolute_difference_as_percent_of_the_mean_size": 1.4, "mean_absolute_difference_in_changes_between_members_as_percent_of_their_mean_size": 0.3}, "PBEsol against r²SCAN+rVV10": {"on_each_member's_sign": {"agree": 3, "disagree": 0}, "on_each_pair's_order": {"agree": 2, "disagree": 0, "too_close_to_tell": 1}, "mean_difference": -0.407, "mean_absolute_difference_as_percent_of_the_mean_size": 17.2, "mean_absolute_difference_in_changes_between_members_as_percent_of_their_mean_size": 6.2}, "LDA against r²SCAN+rVV10": {"on_each_member's_sign": {"agree": 3, "disagree": 0}, "on_each_pair's_order": {"agree": 2, "disagree": 0, "too_close_to_tell": 1}, "mean_difference": -0.463, "mean_absolute_difference_as_percent_of_the_mean_size": 19.6, "mean_absolute_difference_in_changes_between_members_as_percent_of_their_mean_size": 4.1}, "HSE06 against r²SCAN+rVV10": {"on_each_member's_sign": {"agree": 3, "disagree": 0}, "on_each_pair's_order": {"agree": 2, "disagree": 0, "too_close_to_tell": 1}, "mean_difference": 0.817, "mean_absolute_difference_as_percent_of_the_mean_size": 34.5, "mean_absolute_difference_in_changes_between_members_as_percent_of_their_mean_size": 17.2}}}, {"quantity": "the barrier to uniform reversal across the cation planes, in meV per formula unit", "methods_and_checks": ["DFT, from structures that the learned potential PET-MAD proposed. Each semilocal functional has its own relaxations, and any other method is a single point on those of r²SCAN+rVV10. A barrier is its top over the starting state, so it leaves out the larger climb from any lower structure on the way. Barriers have no measured values. The nearest checks against measurements follow, for r²SCAN+rVV10. The steepest slope of a uniform reversal's energy against its polarisation, on the route where it's least, against the coercive fields along c of (111) HfO2 films with Ce, Y or Zr: 7.7 times as large on 5 values (mark 50%). This missed our marks. Films switch by nuclei and moving walls."], "members": [{"member": "n = 0 (Zr30Si2O64)", "r²SCAN+rVV10": 168.3, "r²SCAN": 180.4, "PBEsol": 169.5, "LDA": 166.3, "HSE06": 198.9}, {"member": "n = 1 (Zr30Si2O63)", "r²SCAN+rVV10": 155.5, "r²SCAN": 167.0, "PBEsol": 149.2, "LDA": 143.1, "HSE06": 184.2}, {"member": "n = 2 (Zr30Si2O62)", "r²SCAN+rVV10": 177.8, "r²SCAN": 185.1, "PBEsol": 177.1, "LDA": 173.6, "HSE06": 201.7}], "agreement": {"margin": 2.0, "all methods": {"on_each_member's_sign": {"agree": 3, "disagree": 0}, "on_each_pair's_order": {"agree": 3, "disagree": 0}}, "r²SCAN against r²SCAN+rVV10": {"on_each_member's_sign": {"agree": 3, "disagree": 0}, "on_each_pair's_order": {"agree": 3, "disagree": 0}, "mean_difference": 10.3, "mean_absolute_difference_as_percent_of_the_mean_size": 6.2, "mean_absolute_difference_in_changes_between_members_as_percent_of_their_mean_size": 21.5}, "PBEsol against r²SCAN+rVV10": {"on_each_member's_sign": {"agree": 3, "disagree": 0}, "on_each_pair's_order": {"agree": 3, "disagree": 0}, "mean_difference": -1.93, "mean_absolute_difference_as_percent_of_the_mean_size": 1.6, "mean_absolute_difference_in_changes_between_members_as_percent_of_their_mean_size": 33.6}, "LDA against r²SCAN+rVV10": {"on_each_member's_sign": {"agree": 3, "disagree": 0}, "on_each_pair's_order": {"agree": 3, "disagree": 0}, "mean_difference": -6.2, "mean_absolute_difference_as_percent_of_the_mean_size": 3.7, "mean_absolute_difference_in_changes_between_members_as_percent_of_their_mean_size": 46.6}, "HSE06 against r²SCAN+rVV10": {"on_each_member's_sign": {"agree": 3, "disagree": 0}, "on_each_pair's_order": {"agree": 3, "disagree": 0}, "mean_difference": 27.7, "mean_absolute_difference_as_percent_of_the_mean_size": 16.6, "mean_absolute_difference_in_changes_between_members_as_percent_of_their_mean_size": 30.0}}}, {"quantity": "the polarisation that reverses across the cation planes, in μC/cm²", "methods_and_checks": ["DFT, from structures that the learned potential PET-MAD proposed. Each semilocal functional has its own relaxations, and any other method is a single point on those of r²SCAN+rVV10. The nearest checks against measurements follow, for r²SCAN+rVV10. The polarisation by the tetragonal route, against spontaneous ones inferred from Y-doped HfO2 films: 12% off on 3 values (mark 20%). This met our marks. That polarisation, against √3 times the remanent one of (111) HfO2 films with Ce, Y or Zr: 2.1 times as large on 5 values (mark 20%); the changes are 46% off; 2 of 2 go the right way. This missed our marks. A remanent value counts only the part of a film that is polar and switches."], "members": [{"member": "n = 0 (Zr30Si2O64)", "r²SCAN+rVV10": 79.9, "r²SCAN": 81.3, "PBEsol": 79.0, "LDA": 78.8}, {"member": "n = 1 (Zr30Si2O63)", "r²SCAN+rVV10": 76.5, "r²SCAN": 78.0, "PBEsol": 75.6, "LDA": 75.4}, {"member": "n = 2 (Zr30Si2O62)", "r²SCAN+rVV10": 75.5, "r²SCAN": 76.9, "PBEsol": 74.4, "LDA": 74.4}], "agreement": {"margin": 0.3, "all methods": {"on_each_member's_sign": {"agree": 3, "disagree": 0}, "on_each_pair's_order": {"agree": 3, "disagree": 0}}, "r²SCAN against r²SCAN+rVV10": {"on_each_member's_sign": {"agree": 3, "disagree": 0}, "on_each_pair's_order": {"agree": 3, "disagree": 0}, "mean_difference": 1.43, "mean_absolute_difference_as_percent_of_the_mean_size": 1.9, "mean_absolute_difference_in_changes_between_members_as_percent_of_their_mean_size": 2.3}, "PBEsol against r²SCAN+rVV10": {"on_each_member's_sign": {"agree": 3, "disagree": 0}, "on_each_pair's_order": {"agree": 3, "disagree": 0}, "mean_difference": -0.967, "mean_absolute_difference_as_percent_of_the_mean_size": 1.3, "mean_absolute_difference_in_changes_between_members_as_percent_of_their_mean_size": 4.5}, "LDA against r²SCAN+rVV10": {"on_each_member's_sign": {"agree": 3, "disagree": 0}, "on_each_pair's_order": {"agree": 3, "disagree": 0}, "mean_difference": -1.1, "mean_absolute_difference_as_percent_of_the_mean_size": 1.4, "mean_absolute_difference_in_changes_between_members_as_percent_of_their_mean_size": 0.0}}}]}